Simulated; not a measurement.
{"formula": "Li8Sb2S", "space_group": "Immm", "property": "refractive index and optical absorption", "method": {"name": "r²SCAN by independent particles, moved to HSE06's gap, without excitons, local fields, phonons or spin–orbit coupling", "program": "dft", "known_error": "In our tests on 54 crystals with direct gaps over 1.2 eV, it missed the refractive index measured below the gap by 3% on average, while Abbe numbers were about a quarter too high, and absorption near the edge was often only half the measured."}, "notes": ["If p, d or f levels of Sb form a band edge, spin–orbit coupling mixes them, which can brighten a weak or forbidden transition, though not one that parity forbids, and can shrink the spread between polarisations.", "The onsets share the error of HSE06's gap. In our tests on 150 semiconductors to which it gave 1 to 4 eV, HSE06 missed the measured gap by 0.3 eV on average, and was up to about 1 eV too narrow in ionic ones.", "Coordinates of k are in the reciprocal axes of the conventional cell."], "caution": "Some of these results are doubtful; see the notes after them.", "structure": {"cell": {"a": 4.619, "b": 5.983, "c": 14.077}, "sites": [["Li", "4g", 0, 0.2463, 0], ["Li", "4i", 0, 0, 0.2082], ["Li", "8l", 0, 0.2527, 0.3651], ["Sb", "4j", 0.5, 0, 0.3285], ["S", "2b", 0, 0.5, 0.5]], "relaxed_in": "r²SCAN", "starting_structure": "a calculated one from the Alexandria database"}, "values": {"refractive_index_at_long_wavelengths": 2.64, "electronic_permittivity": 6.98, "refractive_index_at_589_nm": 3.05, "refractive_index_at_589_nm_by_polarisation": {"along a": 2.87, "along b": 3.27, "along c": 3.0}, "birefringence_at_long_wavelengths": 0.092, "birefringence_at_589_nm": 0.394, "abbe_number": null, "onset_of_direct_absorption_at_1_per_μm_eV": 1.96, "onset_above_band_gap_eV": 0.77, "onset_of_direct_absorption_at_10_per_μm_eV": 3.07, "direct_absorption_at_589_nm_per_μm": 2.5, "efficiency_of_an_ideal_solar_cell_0.5_μm_thick_by_direct_absorption_percent": 15.3}, "ground_state": {"method": "r²SCAN", "program": "dft", "energy_above_hull_meV_per_atom": 51, "magnetic_order": "none"}, "notes_on_the_results": {"notes": ["Every transition is moved up by 0.15 eV, which makes the least direct gap 1.19 eV, as in HSE06. That is also its band gap.", "The transition across r²SCAN's least direct gap, at the zone-boundary point k = (0, 0, 1), is forbidden or nearly so: its Kane energy 2|p|²/m is under 0.01 eV. The first transition at that point whose mean Kane energy is 1 eV or more lies 1.80 eV higher.", "Direct absorption that is under 1 per μm, but can still matter in a thick piece, begins at the least direct gap of 1.19 eV.", "Some polarisation reaches 1 per μm at 1.94 eV, and at 2.32 eV all of them do, a spread of 0.37 eV. By axis, it is first reached at 2.32 eV along a, 1.94 eV along b and 2.13 eV along c.", "Up to 8 eV, the mean ε₂, smoothed by 0.1 eV, has peaks of 14 at 4.0 eV and 14 at 4.5 eV.", "Light of 589 nm lies above the direct gap, so the index there is the real part of a complex one, which we haven't tested and which can change fast with the wavelength. The mean index rises by 0.2173 from 656 to 486 nm, for an Abbe number of 9.4, which doesn't count, since the crystal absorbs at or near those wavelengths.", "Sunlight (AM1.5G) offers 40.5 mA/cm² above the band gap of 1.19 eV, of which a film 500 nm thick on a mirror, with no reflection at its front, absorbs 18.9. With only the radiative loss of a perfect absorber with that gap, a film's efficiency would be 15.3%.", "Spin–orbit coupling, which is left out, narrows the band gap by 0.09 eV, but hardly changes the least direct one.", "The remaining notes are on the crystal's structure and ground state.", "Learned potentials relaxed some other structures of this formula and put them higher, and DFT didn't calculate them, so one may still be lower.", "Without spin–orbit coupling, a narrow gap in r²SCAN of a compound of Sb, Te, Hg or Tl can be too wide as well as too narrow."]}, "run_times": {"this_property": ["HSE06 single point (11 atoms, 72 k-points): 20 s on 16 vCPUs (Intel Xeon).", "r²SCAN single point with independent-particle optics (11 atoms, 80 k-points, 40-point k-mesh for the optics, 70 bands, k·p interpolation between the k-points): 73 s on 4 vCPUs (Intel Xeon).", "r²SCAN single point with independent-particle optics (11 atoms, 80 k-points, 1 k-point for the optics, 16 empty bands): 11 s on 4 vCPUs (Intel Xeon).", "Together these used 11 vCPU-minutes."]}}